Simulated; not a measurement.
{"formula": "La9InAl2", "space_group": "P4/mmm", "property": "orbital make-up of the electronic states", "method": {"name": "r²SCAN, with Löwdin's projections of the states", "program": "our DFT code", "known_error": "In our tests on 61 crystals, our DFT code and VASP agreed within 0.05 eV on a centre and 1 point on a share nine times in ten, but another choice of orbitals often changes a share by 10 to 60% of itself, and typically moves a centre by 0.1 eV, or by 0.3 for an early metal's d and 0.7 for a metal's p."}, "notes": ["Our DFT code projects the states on free atoms' orbitals, made orthogonal by Löwdin's method, and our own script averages over energy, so counts and shares are approximate."], "caution": "The crystal's structure or ground state is in some doubt; see the notes after the results.", "structure": {"cell": {"a": 5.016, "c": 15.084}, "sites": [["La", "1a", 0, 0, 0], ["La", "2e", 0, 0.5, 0.5], ["La", "2g", 0, 0, 0.3362], ["La", "4i", 0, 0.5, 0.1714], ["In", "1c", 0.5, 0.5, 0], ["Al", "2h", 0.5, 0.5, 0.3345]], "relaxed_in": "r²SCAN", "starting_structure": "a calculated one from the Alexandria database"}, "values": {"filled_shells": null, "shares_at_the_fermi_level_percent": null}, "ground_state": {"method": "r²SCAN", "program": "our DFT code", "energy_above_hull_meV_per_atom": 29, "magnetic_order": "ferromagnetic", "kind_of_order_is_decided_in_this_method": false}, "notes_on_the_results": {"notes": ["A run for this analysis departs from the ground state's: a moment differs by 0.34 μB. So one of the two isn't converged, or they are in different states. For that reason its figures, which follow, don't count as the crystal's values. Filled states per atom, of the shells that this analysis covers, with their centre, and in brackets their mean energies around the 10% and the 90% mark: La 5d, 2.3 electrons at −1.07 eV (−3.26 to −0.21); La 4f, 0.1 electrons at −0.76 eV (−2.15 to −0.09); In 5s, 1.2 electrons at −5.20 eV (−5.56 to −4.35); In 5p, 2.1 electrons at −1.21 eV (−2.04 to −0.39); Al 3p, 2.1 electrons at −1.18 eV (−1.99 to −0.40). Energies are from the Fermi level, and states are counted down to −12 eV, or −17 for La 5d, In 5s, In 5p and Al 3p. A shell may have gaps between its marks, and a little weight in a distant band can pull either one far out. The d shell of La is wide enough to take in part of its neighbours' states, so its count can be too high. The f shell of La is empty in the free atom, so what is counted in it is mixed in from other states, and depends much on the projection.", "A run for this analysis departs from the ground state's: a moment differs by 0.34 μB. So one of the two isn't converged, or they are in different states. For that reason its figures, which follow, don't count as the crystal's values. States at the Fermi level, per eV and per atom of each element: La 5d 1.366, La 4f 0.148, In 5s 0.010, In 5p 0.710 and Al 3p 0.738. So the states there are 73% La 5d, 8% La 4f, 4% In 5p, 9% Al 3p and 6% in other orbitals. The d shell of La is wide enough to take in part of its neighbours' states, so its share can be too high. The f shell of La is empty in the free atom, so its share depends much on the projection. All the states, of both spins, per eV and atom: 1.408 at the Fermi level. Below it they average 1.046 over 0.3 eV and 1.281 over 1.5 eV, and above it 1.295 and 1.396. Within 1.5 eV of the Fermi level, and averaged over about 0.1 eV, that density is highest (2.12) at +1.15 eV. It is lowest (0.89) at −0.25 eV.", "The remaining notes are on the crystal's structure and ground state.", "The magnetic order is undecided, since the lowest states are too close to rank with confidence. DFT often gives a metal weak moments that the real one lacks, so this one's may not be real."]}, "run_times": {"this_property": ["Our DFT code, r²SCAN single point with density of states, 3 runs (12 atoms, 845-point k-mesh for the density of states, spin-polarised): from 67 s (147 k-points) to 1.9 min (484 k-points) on 16 vCPUs (AMD EPYC), summing to 4.3 min."]}}